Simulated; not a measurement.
{"formula": "Co3Zn2Ge", "space_group": "C2/m", "property": "phonon-limited electrical resistivity", "method": {"name": "An attempt at harmonic phonons and their coupling to each spin's electrons by linear response in PBEsol, without spin–orbit coupling", "program": "dft", "known_error": "It leaves out magnons and disorder of the spins, and in our tests it gave 0.24 to 0.79 times the measured resistivities of seven magnets that are ordered at 300 K, and Fe's current a polarisation of 21%, against 77% measured in a film (arXiv:2412.20531)."}, "notes": ["It's in PBEsol since we don't run r²SCAN's linear response on magnets.", "The remaining notes are on the crystal's structure and ground state.", "r²SCAN puts the magnetic metals Cr, Fe and Co too low in energy beside many of their compounds, so one that has been made can seem unstable, most of all where that element is among its competing phases.", "r²SCAN can give a metal moments that are too large, or that the real one lacks, and can choose the wrong order."], "values": {"resistivity_300K_microohm_cm": null}, "structure": {"cell": {"a": 7.094, "b": 3.965, "c": 4.963, "beta": 92.5}, "sites": [["Co", "2a", 0, 0, 0], ["Co", "4i", 0.3336, 0, 0.6515], ["Zn", "4i", 0.333, 0, 0.1492], ["Ge", "2c", 0, 0, 0.5]], "relaxed_in": "r²SCAN", "starting_structure": "a calculated one from the Alexandria database"}, "ground_state": {"method": "r²SCAN", "program": "dft", "energy_above_hull_meV_per_atom": 56, "magnetic_order": "antiferromagnetic"}, "notes_on_the_results": {"notes": ["No value is given. PBEsol loses its moments, so the response would be of another state than the ground state's. Either state may be the real one.", "The remaining notes are on the crystal's structure and ground state.", "The crystal's relaxation began in space group P-3m1 with 6 atoms in the primitive cell, and didn't keep that symmetry."]}, "run_times": {"this_property": ["PBEsol single point, 2 runs (12 atoms): 12 s (72 k-points, spin-polarised) and 46 s (630 k-points) on 4 vCPUs (Intel Xeon).", "PBEsol single point (12 atoms, 630 k-points, spin-polarised): 25 s on 16 vCPUs (Intel Xeon).", "PBEsol relaxation (12 atoms, 280 k-points, spin-polarised, 7 steps): 31 s on 16 vCPUs (Intel Xeon).", "Together these used 19 vCPU-minutes."]}}